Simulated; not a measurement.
{"material": "amorphous In₀.₉P₀.₁O₁.₆ on Si", "family": "amorphous insulators on silicon, germanium and other cubic channels", "design": {"channel": "Si", "host": "In", "guest": "P", "share": 0.1, "nitrogen": 0}, "what": "one cell of amorphous In₀.₉P₀.₁O₁.₆", "formula": "In40O70P4", "method": "Quenched from the melt with the learned potential PET-MAD, which also gave the vibrations, and relaxed with its cell in r²SCAN (our DFT code). The gap with vibrations is from one snapshot, so its difference from the gap at rest is noisy. A gap is at Γ. It passes over one filled level for every 20 anions, and up to as many empty ones that are spread over fewer than ten atoms. The optical permittivity is from r²SCAN in VASP.", "check_against_measurements": {"summary": "This method failed its check, against internal photoemission from one group on 12 channels and photoemission from seven groups on silicon. Between channels, a change in the insulator's conduction edge over the channel's valence edge was 0.68 eV off (root mean square), where 0.5 was allowed and predicting no change gives 0.70. A change of insulator was 0.69 eV off for electrons, against 0.64, and 0.87 for holes, against 0.92. Without silica, both were about twice as far off as predicting no change. Against internal photoemission, the conduction edges of insulators other than silica lay 0.5 eV too low on silicon, on average, and 0.5 eV too high on germanium. Barriers for holes were 0.7 eV too high on average, and Al₂O₃'s and HfO₂'s on silicon 0.9 to 2.3 eV too high. Nine of the alloy channels weren't compared, SiGe among them. The channel's gap, which the barrier for electrons subtracts, is unchecked, as are the density, the permittivity and the bonds.", "properties": {}}, "caveats": ["By our own rule, a cell is partly crystallised if its cations' strongest Bragg peak is over half a perfect crystal's. Glassy ones have 0.15 to 0.4 of it, and some lie between.", "The hybrid's gaps of these glasses can miss those of real films by about 2 eV either way. Silica's is 9.9 eV against a measured 8.9 (Afanas'ev and Stesmans, 2000)."], "quench_ps": 14.7, "partly_crystallised": false, "density_g_cm3": 6.103, "optical_permittivity_zz": 4.148, "gap_ev": {"r2scan": 1.535, "hse06": 2.484, "dielectric_dependent_pbe0": 3.127, "dielectric_dependent_pbe0_with_vibrations": 2.987}, "cations": {"In": {"anions_around": 5.35, "median_bond_angstrom": 2.14}, "P": {"anions_around": 4.0, "median_bond_angstrom": 1.543}}, "largest_force_left_ev_angstrom": 0.04, "structure_from_learned_potential": {"lattice_angstrom": [[11.698, 0.0, 0.0], [0.0, 11.698, 0.0], [0.0, 0.0, 11.698]], "sites_fractional": [["O", 0.8317, 0.9348, 0.9298], ["In", 0.5962, 0.8478, 0.511], ["O", 0.4543, 0.4779, 0.2108], ["O", 0.4016, 0.0864, 0.4682], ["In", 0.8412, 0.2902, 0.3332], ["O", 0.7887, 0.8685, 0.2364], ["In", 0.6917, 0.9573, 0.8339], ["P", 0.4717, 0.0184, 0.1749], ["In", 0.7527, 0.5648, 0.4322], ["O", 0.3597, 0.2564, 0.6646], ["O", 0.243, 0.7161, 0.1498], ["In", 0.4453, 0.9058, 0.7692], ["O", 0.9962, 0.0918, 0.8121], ["In", 0.3591, 0.8495, 0.0442], ["O", 0.0206, 0.3503, 0.3261], ["P", 0.521, 0.5479, 0.6856], ["In", 0.0663, 0.7835, 0.6112], ["In", 0.1611, 0.927, 0.8436], ["O", 0.2277, 0.8118, 0.4591], ["In", 0.9328, 0.5323, 0.1744], ["O", 0.1948, 0.6769, 0.6577], ["O", 0.2421, 0.4367, 0.1423], ["O", 0.0469, 0.4432, 0.5265], ["O", 0.5866, 0.2516, 0.8764], ["O", 0.3497, 0.2912, 0.9846], ["In", 0.7725, 0.7137, 0.7109], ["O", 0.1666, 0.0369, 0.3727], ["O", 0.784, 0.1122, 0.761], ["In", 0.3558, 0.5831, 0.1129], ["O", 0.8001, 0.4129, 0.1981], ["O", 0.6903, 0.205, 0.31], ["In", 0.2133, 0.4192, 0.9651], ["O", 0.4816, 0.8142, 0.3777], ["O", 0.4386, 0.3146, 0.3894], ["O", 0.4449, 0.838, 0.608], ["O", 0.4711, 0.7222, 0.0857], ["O", 0.2141, 0.3727, 0.4082], ["In", 0.253, 0.6493, 0.8231], ["In", 0.0532, 0.0258, 0.2375], ["O", 0.9725, 0.9355, 0.1018], ["O", 0.5674, 0.3239, 0.1028], ["In", 0.9681, 0.645, 0.8755], ["In", 0.7293, 0.0586, 0.59], ["O", 0.9261, 0.2727, 0.7181], ["In", 0.6093, 0.6856, 0.9539], ["In", 0.072, 0.029, 0.5244], ["In", 0.8233, 0.8122, 0.0614], ["O", 0.7813, 0.7086, 0.8931], ["O", 0.261, 0.2, 0.189], ["O", 0.9528, 0.6751, 0.0629], ["O", 0.3663, 0.9493, 0.219], ["In", 0.6138, 0.7655, 0.2607], ["O", 0.9146, 0.0909, 0.6042], ["O", 0.3217, 0.8182, 0.8597], ["In", 0.639, 0.4858, 0.1609], ["In", 0.526, 0.2205, 0.7157], ["O", 0.4404, 0.0307, 0.0459], ["O", 0.2068, 0.9439, 0.035], ["O", 0.9705, 0.8753, 0.4933], ["In", 0.2075, 0.2029, 0.7443], ["In", 0.7474, 0.0405, 0.264], ["O", 0.0195, 0.4157, 0.0663], ["In", 0.8963, 0.7913, 0.3564], ["In", 0.2618, 0.1237, 0.0236], ["O", 0.1027, 0.773, 0.9072], ["O", 0.3979, 0.5973, 0.6971], ["O", 0.5639, 0.8479, 0.8927], ["O", 0.2665, 0.0724, 0.8489], ["O", 0.6019, 0.516, 0.9889], ["O", 0.6971, 0.6908, 0.1208], ["P", 0.0971, 0.4305, 0.4083], ["O", 0.5551, 0.0405, 0.7435], ["In", 0.8932, 0.4361, 0.626], ["In", 0.4916, 0.3935, 0.928], ["O", 0.6296, 0.206, 0.5742], ["O", 0.7191, 0.7521, 0.4251], ["O", 0.1394, 0.9372, 0.6679], ["O", 0.8525, 0.2425, 0.9584], ["O", 0.3308, 0.6047, 0.4104], ["In", 0.3331, 0.9413, 0.3967], ["O", 0.7554, 0.0854, 0.0921], ["In", 0.4637, 0.4929, 0.3941], ["In", 0.6876, 0.2279, 0.0215], ["O", 0.9124, 0.1132, 0.3149], ["In", 0.1944, 0.6957, 0.3257], ["O", 0.5473, 0.5401, 0.556], ["In", 0.2993, 0.2337, 0.4904], ["O", 0.5255, 0.4305, 0.744], ["O", 0.122, 0.5441, 0.878], ["O", 0.1284, 0.2928, 0.8731], ["O", 0.8153, 0.5928, 0.5923], ["In", 0.4024, 0.306, 0.1833], ["O", 0.3547, 0.5365, 0.936], ["O", 0.7096, 0.8812, 0.6602], ["In", 0.1157, 0.3052, 0.1759], ["O", 0.8065, 0.3932, 0.4733], ["O", 0.0613, 0.8083, 0.2689], ["O", 0.9457, 0.7438, 0.7288], ["O", 0.5807, 0.9485, 0.1928], ["In", 0.9627, 0.36, 0.8966], ["O", 0.0994, 0.5429, 0.3388], ["O", 0.9009, 0.4903, 0.7987], ["In", 0.3392, 0.7038, 0.5561], ["O", 0.1509, 0.1807, 0.5793], ["O", 0.6028, 0.6342, 0.7438], ["In", 0.5529, 0.1715, 0.4138], ["O", 0.4835, 0.134, 0.2327], ["O", 0.6605, 0.0044, 0.4371], ["O", 0.8806, 0.6196, 0.3172], ["In", 0.9166, 0.0802, 0.0027], ["O", 0.0666, 0.1473, 0.0944], ["P", 0.9097, 0.1428, 0.7286], ["In", 0.0915, 0.7985, 0.0868], ["O", 0.6147, 0.5675, 0.3226]]}, "structure_after_r2scan": {"lattice_angstrom": [[11.876, 0.352, -0.029], [0.352, 11.455, 0.042], [-0.029, 0.042, 11.685]], "sites_fractional": [["O", 0.8065, 0.9438, 0.9421], ["In", 0.591, 0.8555, 0.5229], ["O", 0.4514, 0.4909, 0.2192], ["O", 0.403, 0.0902, 0.4623], ["In", 0.8318, 0.2844, 0.3328], ["O", 0.7868, 0.8617, 0.2389], ["In", 0.6785, 0.9708, 0.831], ["P", 0.4724, 0.0176, 0.1677], ["In", 0.7512, 0.5627, 0.4428], ["O", 0.3788, 0.2758, 0.6497], ["O", 0.2406, 0.7241, 0.1562], ["In", 0.4274, 0.9267, 0.7754], ["O", 0.9932, 0.0689, 0.8279], ["In", 0.3451, 0.8517, 0.042], ["O", 0.9996, 0.3756, 0.309], ["P", 0.5312, 0.5526, 0.6827], ["In", 0.0527, 0.7756, 0.6204], ["In", 0.153, 0.9314, 0.8461], ["O", 0.2324, 0.8293, 0.4558], ["In", 0.9183, 0.5189, 0.1725], ["O", 0.1939, 0.671, 0.6532], ["O", 0.2526, 0.4317, 0.1326], ["O", 0.0512, 0.4288, 0.5204], ["O", 0.601, 0.2501, 0.8788], ["O", 0.3489, 0.2844, 0.9094], ["In", 0.774, 0.7134, 0.7178], ["O", 0.1634, 0.0475, 0.3714], ["O", 0.7915, 0.1076, 0.7524], ["In", 0.3506, 0.5846, 0.1065], ["O", 0.7866, 0.4007, 0.1816], ["O", 0.6769, 0.2162, 0.3106], ["In", 0.2151, 0.4113, 0.9592], ["O", 0.486, 0.82, 0.3826], ["O", 0.4327, 0.3227, 0.3888], ["O", 0.4404, 0.8496, 0.6152], ["O", 0.4608, 0.7182, 0.0717], ["O", 0.1923, 0.3449, 0.3752], ["In", 0.2527, 0.6494, 0.821], ["In", 0.0322, 0.0162, 0.2561], ["O", 0.9647, 0.93, 0.1048], ["O", 0.5452, 0.3296, 0.0962], ["In", 0.9727, 0.6371, 0.8823], ["In", 0.7593, 0.0509, 0.5731], ["O", 0.9396, 0.2604, 0.7259], ["In", 0.6031, 0.6901, 0.9502], ["In", 0.0949, 0.0277, 0.5323], ["In", 0.8122, 0.8076, 0.0613], ["O", 0.778, 0.7035, 0.8996], ["O", 0.2701, 0.2028, 0.1544], ["O", 0.9499, 0.6689, 0.0673], ["O", 0.37, 0.9487, 0.2093], ["In", 0.6217, 0.7672, 0.2717], ["O", 0.9348, 0.0794, 0.6112], ["O", 0.317, 0.8142, 0.8589], ["In", 0.6277, 0.4962, 0.1582], ["In", 0.5453, 0.2315, 0.7125], ["O", 0.4436, 0.0319, 0.0382], ["O", 0.1999, 0.9643, 0.0225], ["O", 0.9691, 0.8703, 0.4935], ["In", 0.2478, 0.2204, 0.7506], ["In", 0.7364, 0.0396, 0.2685], ["O", 0.0259, 0.416, 0.0622], ["In", 0.894, 0.7812, 0.3629], ["In", 0.2821, 0.1288, 0.9946], ["O", 0.105, 0.7677, 0.9148], ["O", 0.4077, 0.6016, 0.6948], ["O", 0.5587, 0.8538, 0.8832], ["O", 0.2886, 0.0548, 0.8245], ["O", 0.6034, 0.5144, 0.9816], ["O", 0.6875, 0.6873, 0.1229], ["P", 0.0873, 0.4297, 0.3968], ["O", 0.543, 0.0511, 0.7426], ["In", 0.9046, 0.4276, 0.6285], ["In", 0.4915, 0.3942, 0.921], ["O", 0.6452, 0.2011, 0.5709], ["O", 0.7175, 0.7523, 0.4353], ["O", 0.1377, 0.9218, 0.6717], ["O", 0.85, 0.2426, 0.9536], ["O", 0.3288, 0.6079, 0.4248], ["In", 0.3379, 0.9484, 0.3871], ["O", 0.7577, 0.1038, 0.1086], ["In", 0.4699, 0.5034, 0.3983], ["In", 0.6938, 0.2513, 0.0321], ["O", 0.892, 0.1001, 0.3469], ["In", 0.1965, 0.7019, 0.3345], ["O", 0.5607, 0.5435, 0.5537], ["In", 0.2992, 0.2413, 0.4906], ["O", 0.5424, 0.432, 0.7403], ["O", 0.1279, 0.5344, 0.8607], ["O", 0.1347, 0.2622, 0.8911], ["O", 0.8299, 0.5942, 0.5959], ["In", 0.4008, 0.3117, 0.2007], ["O", 0.3523, 0.5321, 0.9331], ["O", 0.7132, 0.8866, 0.6591], ["In", 0.1171, 0.297, 0.1778], ["O", 0.8123, 0.3866, 0.4789], ["O", 0.0553, 0.8096, 0.2756], ["O", 0.9409, 0.7496, 0.7445], ["O", 0.5825, 0.9438, 0.1857], ["In", 0.97, 0.346, 0.9006], ["O", 0.1041, 0.5507, 0.3471], ["O", 0.9107, 0.4841, 0.8008], ["In", 0.3364, 0.7198, 0.5643], ["O", 0.1723, 0.1786, 0.5943], ["O", 0.6088, 0.6382, 0.7399], ["In", 0.5523, 0.1725, 0.4212], ["O", 0.4807, 0.1315, 0.2323], ["O", 0.6601, 0.0025, 0.4358], ["O", 0.8734, 0.6089, 0.3185], ["In", 0.9082, 0.0783, 0.0133], ["O", 0.0268, 0.1544, 0.1377], ["P", 0.9174, 0.1297, 0.7355], ["In", 0.0822, 0.7909, 0.0914], ["O", 0.6186, 0.5673, 0.3262]]}, "run_times": ["r²SCAN and HSE06 on the channel's crystal in our DFT code (8 atoms): 26 s on 16 vCPUs (Intel Xeon).", "melt, quench and vibrations of the glass with PET-MAD, 6 runs (114 atoms): 1,797 to 3,970 s each on 4 vCPUs (AMD EPYC).", "r²SCAN relaxation of the glass in our DFT code, 6 runs (114 atoms): 369 to 705 s each on 16 vCPUs (AMD EPYC, Intel Xeon).", "levels of the glass in our DFT code, once with HSE06 and twice with dielectric-dependent PBE0, 6 runs (114 atoms): 285 to 582 s each on 16 vCPUs (AMD EPYC).", "melt and quench of the insulator on the channel with PET-MAD, 10 runs (234 atoms): 778 to 1,244 s each on 16 vCPUs (AMD EPYC).", "r²SCAN relaxation of the stack in our DFT code, 10 runs (234 atoms): 171 to 320 s each on 16 vCPUs (AMD EPYC, Intel Xeon)."]}